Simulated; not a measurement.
{"formula": "CaYBiSe4", "space_group": "P2/m", "property": "phonon spectrum", "method": {"name": "harmonic phonons by finite displacements in r²SCAN+rVV10", "program": "The DFT code for the forces and phonopy 4.13 for the interpolation, with our own scripts for the force constants and sums", "known_error": "In our tests of r²SCAN on insulators without moments, the highest optical frequency at Γ, without any longitudinal shift, was typically 1.3% from the measured one (91 crystals) and the entropy at 298 K 1.2% (62), with nine in ten within about 6 and 4%, but one soft polar mode was 30% too low."}, "notes": ["The force constants are from frozen waves at 8 distinct wavevectors, on a superlattice that is at least 8 Å across.", "The LO–TO splitting is from Born charges and ε∞ found by perturbation theory with r²SCAN.", "The optical frequencies at Γ are without the shift of the longitudinal modes.", "On a superlattice under 10 Å across the displacements may be off by 5% or more, since it has few of the long waves on which they rest.", "The sums over the modes are given whether or not the crystal survives to each temperature, and leave out anharmonicity and thermal expansion.", "An instability between the calculated wavevectors could be missed, as could a weak one to a uniform strain.", "The Debye temperature is that of a Debye spectrum with the same mean frequency, and can lie far from the usual one, which rests on the sound waves.", "The dispersion's lines are in the reciprocal axes of the conventional cell, and run from Γ up to the wave that doubles the primitive cell. A point with * is interpolated, which is least sure for the lowest branches, and can make a real mode imaginary. At ζ = 0 the longitudinal modes have their shift for that direction. On a superlattice under 10 Å across, a low mode with * can be off by half or more, as one was in our test of HfVGe.", "Wavevectors q are in the reciprocal axes of the conventional cell.", "The vibrations are calculated without spin–orbit coupling, which can shift them with such heavy atoms."], "caution": "The crystal's structure or ground state is in some doubt; see the notes after the results.", "structure": {"cell": {"a": 7.087, "b": 4.145, "c": 7.121, "beta": 108.45}, "sites": [["Ca", "1a", 0, 0, 0], ["Y", "1g", 0.5, 0, 0.5], ["Bi", "1f", 0, 0.5, 0.5], ["Se", "2m", 0.2541, 0, 0.7457], ["Se", "2n", 0.262, 0.5, 0.2529]], "relaxed_in": "r²SCAN+rVV10", "starting_structure": "a calculated one, made by putting other elements into a structure from the Materials Project or the Crystallography Open Database and relaxing it with the learned potential PET-OMat"}, "values": {"has_imaginary_modes": false, "highest_frequency_cm-1": 245, "optical_frequencies_at_gamma_cm-1": [55, 57, 84, 86, 113, 119, 125, 128, 130, 135, 143, 146, 172, 173, 181, 190, 197, 217], "highest_longitudinal_frequency_at_gamma_cm-1": 245, "frequencies_at_zone_boundary_cm-1": {"q = (1/2, 0, 1/2)": [30, 42, 43, 52, 64, 79, 87, 118, 123, 128, 134, 138, 142, 144, 170, 171, 175, 186, 188, 192, 214], "q = (0, 0, 1/2)": [32, 34, 50, 70, 83, 83, 97, 103, 113, 123, 128, 136, 141, 146, 149, 150, 169, 184, 188, 219, 240], "q = (1/2, 0, 0)": [34, 39, 61, 72, 78, 80, 98, 102, 114, 115, 128, 139, 142, 145, 148, 160, 171, 180, 197, 223, 231], "q = (1/2, 1/2, 1/2)": [45, 57, 60, 68, 84, 98, 108, 114, 114, 127, 127, 134, 135, 142, 143, 180, 182, 182, 187, 195, 216], "q = (0, 1/2, 1/2)": [47, 59, 73, 86, 86, 108, 113, 113, 122, 129, 131, 134, 140, 145, 147, 160, 179, 182, 184, 196, 204], "q = (1/2, 1/2, 0)": [48, 59, 68, 84, 86, 107, 109, 112, 128, 130, 132, 136, 137, 142, 145, 161, 176, 185, 192, 194, 200], "q = (0, 1/2, 0)": [50, 63, 68, 79, 88, 105, 109, 122, 125, 132, 132, 133, 137, 139, 165, 166, 176, 178, 181, 187, 209]}, "dispersion_cm-1": {"(ζ, 0, 0)": {"ζ = 0": [0, 0, 0, 55, 57, 84, 86, 118, 125, 128, 130, 135, 135, 143, 146, 172, 181, 184, 196, 215, 235], "ζ = 1/8*": [15, 16, 23, 58, 59, 83, 87, 115, 120, 128, 132, 135, 139, 144, 146, 172, 175, 184, 199, 216, 234], "ζ = 1/4*": [27, 28, 43, 61, 68, 82, 90, 109, 111, 128, 134, 135, 144, 144, 147, 164, 171, 184, 199, 218, 233], "ζ = 3/8*": [33, 36, 57, 67, 78, 80, 99, 103, 104, 128, 128, 138, 142, 147, 147, 159, 171, 182, 198, 222, 232], "ζ = 1/2": [34, 39, 61, 72, 78, 80, 98, 102, 114, 115, 128, 139, 142, 145, 148, 160, 171, 180, 197, 223, 231]}, "(0, ζ, 0)": {"ζ = 0": [0, 0, 0, 55, 59, 86, 112, 113, 119, 128, 130, 132, 135, 143, 146, 173, 181, 190, 197, 217, 223], "ζ = 1/8*": [22, 25, 44, 61, 76, 84, 112, 115, 118, 125, 129, 133, 137, 143, 150, 170, 179, 188, 194, 210, 222], "ζ = 1/4*": [40, 42, 69, 72, 85, 107, 109, 113, 121, 125, 127, 135, 139, 141, 162, 163, 175, 180, 190, 196, 219], "ζ = 3/8*": [47, 57, 71, 79, 94, 101, 112, 115, 126, 128, 133, 134, 138, 151, 158, 168, 170, 176, 184, 188, 214], "ζ = 1/2": [50, 63, 68, 79, 88, 105, 109, 122, 125, 132, 132, 133, 137, 139, 165, 166, 176, 178, 181, 187, 209]}, "(0, 0, ζ)": {"ζ = 0": [0, 0, 0, 55, 57, 84, 86, 113, 125, 126, 128, 130, 135, 143, 146, 172, 181, 182, 196, 215, 238], "ζ = 1/8*": [14, 15, 20, 58, 59, 83, 88, 112, 120, 126, 128, 131, 139, 143, 146, 172, 177, 182, 197, 215, 238], "ζ = 1/4*": [25, 25, 37, 61, 68, 83, 93, 110, 111, 127, 128, 132, 143, 145, 145, 167, 171, 182, 194, 217, 239], "ζ = 3/8*": [30, 31, 47, 67, 79, 83, 100, 102, 110, 125, 128, 135, 142, 144, 149, 156, 170, 183, 190, 218, 240], "ζ = 1/2": [32, 34, 50, 70, 83, 83, 97, 103, 113, 123, 128, 136, 141, 146, 149, 150, 169, 184, 188, 219, 240]}}, "density_of_states": {"bin_width_cm-1": 20, "percent_of_modes": [0, 2, 9, 8, 9, 13, 19, 12, 10, 12, 5, 2, 0]}, "mean_frequency_cm-1": 128, "mean_frequency_by_element_cm-1": {"Ca": 166, "Y": 136, "Bi": 79, "Se": 129}, "debye_temperature_of_the_mean_frequency_K": 246, "widest_gap_cm-1": 0, "zero_point_energy_meV_per_atom": 23.9, "vibrational_free_energy_meV_per_atom": {"50 K": 23, "100 K": 17, "200 K": -7, "298 K": -43, "600 K": -197, "1000 K": -460}, "vibrational_entropy_J_per_K_mol_atoms": {"50 K": 5.4, "100 K": 15.5, "200 K": 30.2, "298 K": 39.7, "600 K": 56.8, "1000 K": 69.4}, "isochoric_heat_capacity_J_per_K_mol_atoms": {"50 K": 10.0, "100 K": 18.6, "200 K": 23.0, "298 K": 24.1, "600 K": 24.7, "1000 K": 24.9}, "isochoric_specific_heat_at_298_K_J_per_g_K": 0.258, "mean_on_site_force_constant_N_per_m": {"Ca": 70, "Y": 111, "Bi": 103, "Se": 85}, "rms_displacement_along_one_axis_at_298_K_Å": {"Ca": 0.103, "Y": 0.092, "Bi": 0.105, "Se": 0.098}, "rms_displacement_along_one_axis_at_0_K_Å": {"Ca": 0.053, "Y": 0.041, "Bi": 0.036, "Se": 0.044}, "rms_displacement_by_axis_at_298_K_Å": {"Ca": {"a": 0.113, "b": 0.099, "c": 0.098}, "Y": {"a": 0.088, "b": 0.085, "c": 0.104}, "Bi": {"a": 0.101, "b": 0.098, "c": 0.107}, "Se": {"a": 0.098, "b": 0.095, "c": 0.099}}}, "ground_state": {"method": "r²SCAN+rVV10", "program": "dft", "energy_above_hull_meV_per_atom": 26, "magnetic_order": "none"}, "notes_on_the_results": {"notes": ["The zone's boundary is listed only where a wave doubles the cell. The softest mode there has 52% of its kinetic energy on Se, 32% on Y and 16% on Ca.", "The spectrum has no gap wider than 6 cm⁻¹.", "The remaining notes are on the crystal's structure and ground state.", "Spin–orbit coupling narrows the gap in r²SCAN+rVV10 little, if at all. In our tests on such compounds of Pb, Bi or Po, that gap was typically 20 to 30% narrower than HSE06's, which may itself be too wide."]}, "run_times": {"this_property": ["r²SCAN+rVV10 single point, 21 runs (7 atoms, 128 k-points): 16 to 28 s each on 4 vCPUs (AMD EPYC), summing to 8.5 min.", "r²SCAN+rVV10 single point, 52 runs (14 atoms): from 12 s to 24 s (both of those: 64 k-points) on 16 vCPUs, summing to 14 min.", "r²SCAN DFPT permittivity and Born charges with their ground state (7 atoms, 80 k-points, further k-points of its own for the field's response): 40 s on 16 vCPUs (AMD EPYC).", "phonopy, phonon spectrum and thermal properties from given force constants (7 atoms): 1 s on 4 vCPUs (AMD EPYC).", "phonopy, phonon density of states from given force constants (7 atoms): 1 s on 4 vCPUs (AMD EPYC).", "phonopy, phonon dispersion from given force constants (7 atoms): 1 s on 4 vCPUs (AMD EPYC).", "Together these used 4.5 vCPU-hours."]}}